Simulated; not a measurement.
{"material": "amorphous SiO₂/largely crystalline HfO₂ with an oxide layer of 50% Lu and 50% Tl", "family": "dipole layers between amorphous silica and largely crystalline hafnia", "design": {"dopant": "Tl", "codopant": "Lu", "share": 50}, "added_cations_1e14_per_cm2": {"Lu": 3.63, "Tl": 3.63}, "method": "Learned potentials made this structure. NEP89 quenched the two films, and PET-MAD relaxed them, and then, with every mass set to 25 u, melted the middle of the stack at 5000 K, held it at 3200 K for 4.5 ps, cooled it to 1400 K in 9 ps and then to 100 K, and relaxed it. r²SCAN at 500 eV (PAW, Γ point, dipole correction) then relaxed it for up to 12 steps, towards 0.12 eV/Å. Atoms tagged 0 stayed where the potentials put them, and those tagged 2 moved as one body. The undoped stacks' and crystalline oxides' values were calculated beforehand in the DFT code, with the same PAW files. A threshold shift is the vacuum step of a blank, which is the same stack with a layer of HfO₂, less this stack's.", "check_against_measurements": "This method missed its check: for six elements, differences between mean shifts were 0.32 V off, where 0.25 was allowed and predicting no change gives 0.44. That supports a large change's direction, and not its size. The other quantities are unchecked. No measured shift was compared for Lu. No measured shift was compared for Tl.", "limits": "There is no silicon channel, gate metal or fixed charge, and the layer was put at the interface by hand. The potentials have no explicit long-range electrostatics. PET-MAD's energies favour large dipoles more than r²SCAN's do, so it probably exaggerates differences between layers. The slab's free faces can set its gap. The melt's height is fixed by an assumed volume for each oxide, which the added thickness mostly repeats.", "note": "This is one small glass. Its step scatters from glass to glass by 0.6 to 1.2 V, depending on the layer, so only the mean of many is a prediction. A state's shares are as the DFT code divides it among the atoms, and another division would give other shares.", "zero_of_the_shifts": "The blank only adds HfO₂ to HfO₂, which should shift nothing, yet its vacuum step lies 0.26 ± 0.05 V from that of the stack with no layer, for an unknown cause. So the zero of these shifts is unsure by about that much, and those from the blank were mostly more negative than the measured ones.", "threshold_shift_of_all_cells_V": {"mean": -0.734, "standard_error": 0.084, "cells": 125, "mean_from_the_stack_with_no_layer": -0.454}, "r2SCAN": {"vacuum_step_hafnia_less_silica_eV": -0.046, "slab_gap_eV": 3.637, "highest_filled_state_shares": {"O": 0.66, "Si": 0.01, "Hf": 0.03, "Lu": 0.01, "Tl": 0.29}, "lowest_empty_state_shares": {"O": 0.42, "Si": 0.12, "Hf": 0.01, "Lu": 0.01, "Tl": 0.45}, "threshold_shift_V": -1.546, "largest_force_left_eV_per_angstrom": 0.208, "dopants": {"Lu": {"effective_coordination_number": 5.1, "oxygen_bond_angstrom": 2.19, "share_of_its_oxygens_on_Si": 0.68, "share_of_its_oxygens_on_Hf": 0.58}, "Tl": {"effective_coordination_number": 3.64, "oxygen_bond_angstrom": 2.658, "share_of_its_oxygens_on_Si": 0.6, "share_of_its_oxygens_on_Hf": 0.73}}, "Si_O_Si_bridges": 38, "oxygens_on_one_Si": 19, "O_O_bonds": 0}, "structure_from_the_learned_potentials": {"cell_angstrom": [10.5, 10.5, 29.0], "elements": "O O O Si O Si O Si O O O Si Si O Si O Si O O Si O O O Si Si O O O Si Si O Si O Si O Si O Si O Si O O Si O Si O O O O Si O O O O O O O O O O Si O Si O Si O O O O O Si O O O O O Hf O Hf Hf Hf Hf O O O O Hf O O Hf O O Hf O O Hf O O Hf O O O Hf O O O O Hf O Hf Hf O O O Hf O Hf O Hf O Hf O O Hf O O O O O O O O O O Hf Hf O Hf O Hf O O Hf O Lu O O O Tl O Lu Tl O Lu Lu Tl O Tl O O", "tags": "0001011001011100000101101101110001101010100110110100101011000011010100011111211122112121222222122211211121212212221112121112222121121121221221121111111111111111", "positions_angstrom": [[5.747, 2.725, 7.603], [1.735, 3.892, 5.635], [0.318, 4.396, 7.781], [6.352, 2.907, 9.076], [6.294, 5.914, 7.463], [6.511, 5.296, 16.759], [2.58, 4.202, 9.588], [0.259, 4.372, 6.154], [9.318, 0.576, 5.373], [9.866, 9.639, 12.323], [5.131, 6.697, 5.368], [0.193, 2.38, 11.042], [1.093, 4.701, 9.193], [7.354, 9.662, 14.183], [8.843, 1.992, 6.033], [10.344, 5.91, 5.75], [7.461, 5.685, 8.565], [9.013, 8.357, 6.013], [1.593, 8.544, 7.737], [6.6, 10.478, 10.419], [6.5, 4.325, 5.412], [5.561, 9.151, 9.837], [0.638, 1.17, 13.972], [5.953, 2.95, 6.014], [1.414, 7.983, 9.252], [6.049, 0.28, 11.857], [3.918, 0.04, 8.6], [0.148, 3.74, 10.152], [9.623, 9.765, 10.795], [4.18, 8.976, 8.934], [9.634, 3.344, 5.543], [9.035, 6.769, 6.215], [1.346, 0.962, 8.405], [3.839, 4.093, 10.699], [5.904, 6.561, 15.94], [6.416, 5.857, 5.834], [1.546, 1.717, 11.458], [2.049, 9.017, 6.254], [6.777, 1.377, 9.548], [10.226, 0.905, 8.436], [7.094, 6.424, 9.958], [4.352, 7.884, 7.706], [3.193, 3.701, 6.363], [1.086, 6.37, 9.395], [3.557, 8.907, 13.997], [0.735, 9.336, 5.397], [2.936, 8.338, 9.839], [2.424, 8.181, 14.936], [9.304, 1.963, 7.602], [9.893, 2.205, 13.815], [8.743, 6.346, 7.788], [9.842, 10.011, 7.709], [4.141, 5.625, 11.093], [4.4, 3.028, 5.45], [8.071, 9.707, 10.307], [3.531, 5.275, 6.844], [5.163, 3.465, 9.985], [3.829, 8.004, 12.661], [7.236, 1.981, 5.698], [2.794, 10.474, 6.362], [9.833, 9.723, 6.109], [7.792, 6.409, 5.26], [5.052, 2.499, 16.083], [8.041, 5.115, 16.223], [3.943, 6.858, 6.47], [9.936, 0.982, 10.096], [7.516, 4.09, 8.882], [0.208, 8.814, 9.989], [2.828, 7.73, 5.656], [3.059, 2.506, 7.485], [2.815, 0.906, 7.714], [9.86, 3.316, 15.007], [7.6, 2.911, 17.912], [0.282, 8.06, 17.674], [0.375, 5.937, 15.982], [1.856, 6.104, 18.599], [0.453, 5.626, 23.31], [2.201, 8.135, 20.138], [9.194, 6.641, 16.775], [0.475, 2.189, 19.355], [2.204, 8.29, 22.205], [7.452, 5.627, 23.31], [4.122, 2.304, 17.407], [3.566, 3.189, 11.998], [7.454, 6.879, 21.726], [4.194, 5.092, 19.153], [9.202, 8.29, 22.208], [9.25, 2.842, 20.104], [7.451, 4.155, 21.922], [5.7, 3.039, 22.212], [0.452, 9.405, 21.922], [9.201, 4.479, 23.737], [7.454, 0.374, 23.316], [7.45, 1.628, 21.734], [5.674, 2.749, 20.087], [0.453, 0.373, 23.316], [5.707, 9.727, 23.738], [2.203, 4.476, 23.74], [1.133, 4.079, 15.941], [2.235, 2.875, 20.032], [7.455, 9.408, 21.919], [5.003, 9.028, 14.762], [7.491, 7.076, 19.443], [3.339, 10.491, 13.572], [5.698, 1.671, 23.689], [9.283, 0.138, 16.486], [2.201, 6.919, 23.678], [0.425, 7.044, 19.55], [5.702, 6.922, 23.68], [3.951, 5.626, 23.308], [2.557, 1.909, 13.268], [3.949, 4.153, 21.92], [9.2, 9.725, 23.74], [9.204, 1.669, 23.689], [6.762, 7.835, 14.644], [9.229, 8.296, 20.066], [2.139, 7.046, 16.7], [2.2, 1.666, 23.691], [9.322, 9.689, 18.24], [5.7, 4.481, 23.734], [4.007, 3.229, 19.179], [6.594, 5.696, 18.33], [6.687, 6.952, 12.897], [2.2, 3.036, 22.215], [0.452, 6.878, 21.725], [3.953, 6.879, 21.725], [2.205, 9.724, 23.736], [6.295, 1.475, 15.872], [9.205, 6.92, 23.682], [7.988, 8.086, 17.763], [2.797, 5.259, 16.175], [0.452, 1.626, 21.733], [9.328, 6.007, 18.836], [0.358, 0.305, 18.964], [9.2, 3.038, 22.214], [3.817, 6.977, 19.48], [3.95, 1.627, 21.733], [5.705, 8.29, 22.206], [3.605, 7.935, 17.743], [3.955, 0.374, 23.316], [3.957, 9.406, 21.922], [0.669, 2.963, 17.541], [7.486, 2.004, 19.567], [0.452, 4.153, 21.923], [5.426, 7.219, 11.28], [7.813, 0.192, 19.003], [8.777, 7.761, 15.125], [4.276, 2.244, 14.659], [3.229, 10.216, 18.888], [5.658, 7.859, 19.999], [5.733, 0.462, 13.952], [1.841, 6.641, 12.573], [9.735, 2.766, 12.272], [9.394, 9.856, 14.425], [8.36, 2.084, 16.218], [4.272, 5.064, 14.133], [8.525, 1.391, 14.088], [8.705, 5.889, 11.917], [5.619, 4.025, 16.243], [1.887, 3.514, 14.21]]}, "structure_after_r2SCAN": {"cell_angstrom": [10.5, 10.5, 29.0], "elements": "O O O Si O Si O Si O O O Si Si O Si O Si O O Si O O O Si Si O O O Si Si O Si O Si O Si O Si O Si O O Si O Si O O O O Si O O O O O O O O O O Si O Si O Si O O O O O Si O O O O O Hf O Hf Hf Hf Hf O O O O Hf O O Hf O O Hf O O Hf O O Hf O O O Hf O O O O Hf O Hf Hf O O O Hf O Hf O Hf O Hf O O Hf O O O O O O O O O O Hf Hf O Hf O Hf O O Hf O Lu O O O Tl O Lu Tl O Lu Lu Tl O Tl O O", "tags": "0001011001011100000101101101110001101010100110110100101011000011010100011111211122112121222222122211211121212212221112121112222121121121221221121111111111111111", "positions_angstrom": [[5.747, 2.725, 7.603], [1.735, 3.892, 5.635], [0.318, 4.396, 7.781], [6.365, 2.905, 9.072], [6.294, 5.914, 7.463], [6.687, 5.411, 16.677], [2.609, 4.235, 9.55], [0.259, 4.372, 6.154], [9.318, 0.576, 5.373], [9.84, 9.655, 12.247], [5.131, 6.697, 5.368], [0.253, 2.393, 11.065], [1.106, 4.705, 9.19], [7.503, 9.747, 14.488], [8.843, 1.992, 6.033], [10.344, 5.91, 5.75], [7.461, 5.685, 8.565], [9.013, 8.357, 6.013], [1.593, 8.544, 7.737], [6.652, 10.455, 10.387], [6.5, 4.325, 5.412], [5.582, 9.166, 9.812], [0.737, 1.193, 13.907], [5.953, 2.95, 6.014], [1.433, 7.975, 9.249], [6.224, 0.196, 11.876], [3.918, 0.04, 8.6], [0.183, 3.729, 10.144], [9.638, 9.774, 10.722], [4.185, 8.977, 8.937], [9.634, 3.344, 5.543], [9.035, 6.769, 6.215], [1.346, 0.962, 8.405], [3.87, 4.136, 10.656], [5.922, 6.651, 15.925], [6.416, 5.857, 5.834], [1.606, 1.704, 11.418], [2.049, 9.017, 6.254], [6.783, 1.376, 9.543], [10.226, 0.905, 8.436], [7.126, 6.441, 9.945], [4.352, 7.884, 7.706], [3.193, 3.701, 6.363], [1.088, 6.37, 9.375], [3.692, 8.938, 13.886], [0.735, 9.336, 5.397], [2.944, 8.341, 9.825], [2.574, 8.205, 14.832], [9.304, 1.963, 7.602], [9.993, 2.248, 13.865], [8.743, 6.346, 7.788], [9.842, 10.011, 7.709], [4.206, 5.663, 11.018], [4.4, 3.028, 5.45], [8.109, 9.689, 10.177], [3.531, 5.275, 6.844], [5.177, 3.463, 9.964], [3.886, 8.066, 12.528], [7.236, 1.981, 5.698], [2.794, 10.474, 6.362], [9.833, 9.723, 6.109], [7.792, 6.409, 5.26], [5.213, 2.597, 16.036], [8.163, 5.423, 15.997], [3.943, 6.858, 6.47], [9.951, 0.983, 10.093], [7.516, 4.09, 8.882], [0.227, 8.81, 9.96], [2.828, 7.73, 5.656], [3.059, 2.506, 7.485], [2.815, 0.906, 7.714], [10.004, 3.292, 15.106], [7.845, 3.276, 17.731], [0.553, 8.159, 17.562], [0.587, 5.968, 15.93], [2.075, 6.184, 18.515], [0.717, 5.82, 23.177], [2.446, 8.286, 19.997], [9.437, 6.773, 16.661], [0.749, 2.259, 19.338], [2.468, 8.484, 22.072], [7.716, 5.82, 23.177], [4.268, 2.497, 17.354], [3.586, 3.232, 11.944], [7.717, 7.073, 21.593], [4.443, 5.285, 18.994], [9.466, 8.484, 22.075], [9.54, 3.074, 19.965], [7.714, 4.349, 21.789], [5.963, 3.233, 22.079], [0.715, 9.599, 21.789], [9.465, 4.672, 23.604], [7.718, 0.568, 23.183], [7.714, 1.822, 21.601], [5.946, 2.985, 19.946], [0.716, 0.567, 23.183], [5.971, 9.921, 23.604], [2.466, 4.67, 23.606], [1.314, 4.102, 15.92], [2.465, 3.075, 19.946], [7.719, 9.601, 21.786], [5.161, 9.004, 14.6], [7.748, 7.236, 19.319], [3.483, 10.538, 13.544], [5.961, 1.865, 23.555], [9.778, 0.113, 16.354], [2.464, 7.113, 23.544], [0.687, 7.159, 19.45], [5.966, 7.115, 23.546], [4.215, 5.82, 23.175], [2.654, 1.926, 13.224], [4.213, 4.347, 21.786], [9.464, 9.919, 23.607], [9.468, 1.863, 23.555], [6.963, 7.862, 14.69], [9.484, 8.489, 19.926], [2.363, 7.084, 16.61], [2.464, 1.86, 23.557], [9.686, 9.796, 18.132], [5.964, 4.674, 23.601], [4.229, 3.433, 19.112], [6.843, 5.846, 18.238], [6.831, 7.07, 12.898], [2.464, 3.23, 22.082], [0.716, 7.072, 21.591], [4.216, 7.073, 21.591], [2.469, 9.918, 23.602], [6.399, 1.496, 15.951], [9.468, 7.113, 23.549], [8.237, 8.261, 17.631], [3.002, 5.283, 16.083], [0.716, 1.82, 21.6], [9.55, 6.164, 18.733], [0.699, 0.365, 18.932], [9.464, 3.232, 22.08], [4.102, 7.166, 19.366], [4.213, 1.821, 21.599], [5.969, 8.484, 22.072], [3.809, 8.041, 17.606], [4.218, 0.567, 23.182], [4.221, 9.6, 21.788], [0.978, 3.001, 17.533], [7.775, 2.359, 19.378], [0.716, 4.347, 21.789], [5.515, 7.242, 11.292], [8.276, 0.688, 18.501], [9.053, 7.806, 14.952], [4.467, 2.318, 14.601], [3.379, 10.359, 18.672], [5.923, 8.058, 19.859], [5.9, 0.487, 13.983], [2.01, 6.502, 12.611], [9.836, 2.819, 12.314], [9.586, 9.88, 14.36], [8.493, 1.885, 16.33], [4.477, 5.092, 14.115], [8.626, 1.433, 14.128], [8.862, 6.095, 11.934], [5.838, 4.111, 16.129], [2.011, 3.51, 14.183]]}, "run_times": ["melt and quench of 2 cells with the learned potential PET-MAD, 64 runs (160 atoms): 1,968 to 5,215 s each on 4 vCPUs (AMD EPYC, Intel Xeon).", "r²SCAN relaxation, 125 runs (160 atoms): 128 to 1,288 s each on 16 vCPUs (AMD EPYC, Intel Xeon).", "HSE06 single point, 4 runs (160 atoms): 514 to 918 s each on 16 vCPUs (AMD EPYC, Intel Xeon)."]}